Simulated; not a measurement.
{"formula": "LaAuSb", "space_group": "P6_3/mmc", "property": "Mössbauer parameters", "of": {"nucleus": "121Sb"}, "method": {"name": "r²SCAN+rVV10", "program": "dft", "known_error": "In our tests its isomer shifts missed 16 measured ones by 0.5 mm/s on average, and its quadrupole couplings missed 83 measured ones of various elements, three of them Sb's, by 10% in the median."}, "notes": ["The parameters are for atoms at rest. Velocities are for the γ ray of 37.13 keV. The coupling is eQVzz, for the ground level's tabulated quadrupole moment Q of −543 mb (Stone, IAEA, INDC(NDS)-0833, 2021).", "The isomer shift is against InSb, from the density at the nucleus by a straight line that is fitted to the measured shifts of 16 sites. In our tests that line put InSb itself at +0.47 mm/s, and not at zero. How well it ranks similar crystals hasn't been tested.", "Spin–orbit coupling is left out, which can move the gradients at and beside Au and Sb. In our tests it moved some heavy elements' by next to nothing, and Bi's in Bi₂Se₃ by over half."], "values": {"sites": {"Sb": {"isomer_shift_mm_per_s": 1.17, "quadrupole_coupling_mm_per_s": 5.42, "Vzz_1e21_V_per_m2": -12.4, "asymmetry": 0, "Vzz_axis": "along c"}}}, "structure": {"cell": {"a": 4.662, "c": 16.991}, "sites": [["La", "2a", 0, 0, 0], ["La", "2b", 0, 0, 0.25], ["Au", "4f", "1/3", "2/3", 0.1611], ["Sb", "4f", "1/3", "2/3", 0.6115]], "relaxed_in": "r²SCAN+rVV10", "starting_structure": "a measured one from the Crystallography Open Database"}, "ground_state": {"method": "r²SCAN+rVV10", "program": "dft", "energy_above_hull_meV_per_atom": 4, "magnetic_order": "none"}, "notes_on_the_results": {"notes": ["By Löwdin's projections, Sb's valence shell holds 1.59 s and 3.85 p electrons, of which the p orbital along the axis of Vzz holds 1.32 electrons, and the two across it 1.26 each on average. These counts move charge from anions to cations, so they compare only between sites with like neighbours, and to about 0.03 electron. In our tests an imbalance of under 0.2 electron followed the gradient poorly. In a few test crystals an s electron was worth about −19 mm/s of shift, and a p electron +1."]}, "run_times": {"this_property": ["r²SCAN+rVV10 single point with electric field gradients (12 atoms, 784 k-points): 10 s on 16 vCPUs (AMD EPYC).", "r²SCAN+rVV10 single point with electric field gradients (12 atoms, 363 k-points): 26 s on 4 vCPUs (AMD EPYC).", "r²SCAN+rVV10 single point (12 atoms, 363 k-points): 38 s on 4 vCPUs (AMD EPYC).", "Together these used 6.9 vCPU-minutes."]}}